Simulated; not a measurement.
{"formula": "BiIrSe", "space_group": "P2_13", "property": "point defect", "of": {"defect": "Br on Se's site"}, "method": {"name": "HSE06 supercell at one k-point, with the atoms held where r²SCAN left them after a search in PBEsol, and corrected for its size", "program": "VASP 6.6.1, with our DFT code for the band gap and the permittivities, and pydefect 0.10.1 for the correction", "known_error": "Twenty donors' levels were 0.13 eV from measured ones on average, but the eight deeper than 0.1 eV were 0.3 off and the worst 1.2."}, "notes": ["Charges from +1 to −1 were calculated, in a supercell of 48 atoms whose images lie 11.0 Å apart. There, at one mean-value k-point, away from Γ, VASP relaxed eight defect structures with PBEsol, and then, with r²SCAN, the best at each charge that the defect held. A relaxation stops, often at its first step in the second functional, once it is predicted to gain under 4 meV more in the first or 8 meV in the second, and that gain is counted. One that runs out of steps may have up to 50 meV left. The size correction (after Kumagai and Oba) uses a static permittivity of 27.", "Only the nearest neighbours are listed, so longer bonds may be left out.", "A shallow level's depth isn't the hybrid's own, since the model takes its mass and permittivity from the study in r²SCAN.", "The remaining notes are on the crystal's structure and ground state.", "Without spin–orbit coupling, the gap in r²SCAN of a compound of Pb, Bi or Po can be far wider than the real one, as it is in PbTe and Bi₂Te₃.", "With spin–orbit coupling a gap in r²SCAN is usually too narrow, so it needn't be nearer the real one than the gap without."], "caution": "Some of these results are doubtful; see the notes after them.", "structure": {"cell": {"a": 6.345}, "sites": [["Bi", "4a", 0.3703, 0.3703, 0.3703], ["Ir", "4a", 0.0132, 0.0132, 0.0132], ["Se", "4a", 0.6208, 0.6208, 0.6208]], "relaxed_in": "r²SCAN", "starting_structure": "a calculated one from the Materials Project"}, "values": {"host_band_gap_eV": 1.18, "stable_charges": [1, 0], "further_charges_may_be_stable": true, "transition_levels": [{"charges": "+1/0", "above_valence_band_eV": 1.18, "below_conduction_band_eV": 0.0, "kind": "shallow donor"}]}, "ground_state": {"method": "r²SCAN", "program": "our DFT code", "energy_above_hull_meV_per_atom": 0, "magnetic_order": "none"}, "notes_on_the_results": {"notes": ["VASP then ran HSE06 on two of the defect's structures and on the perfect cell, with the atoms held. Those are the states that were stable in r²SCAN or might become so, and the hybrid hasn't tested any other charge. The valence-band top is the perfect cell's highest level, moved by r²SCAN's step from its k-point to the true top, and the gap of 1.2 eV is HSE06's by our DFT code. These values leave out spin–orbit coupling, which narrows the ground state's gap by 0.16 eV.", "As the Fermi level rises through the gap, the defect's charge goes from +1 to 0. (+1/0) is shallow: no deeper state of its electron was found, and a hydrogen-like model with a calculated band mass of 0.5 free-electron masses binds it by under 0.01 eV. No negative state was found to be stable in the gap.", "Counting from the valence-band top, the study from r²SCAN's energies, in the same gap, has (+1/0) shallow, under 0.01 eV from the conduction-band bottom by a hydrogen-like model.", "At a charge of +1, it has 3 Ir at 2.61 to 2.65 Å and 1 Bi at 2.89 Å, where Se had 3 Ir at 2.57 Å and 1 Bi at 2.75 Å.", "In HSE06 some of the charge is in a band at a charge of 0, so that state is left out.", "This method can miss carriers that trap themselves on low-spin Co in its oxides, so it may miss one on Ir here, and a shallow level may in truth be deep. At a charge of −1 the extra electrons spread widely from each of the search's usual starting structures that settled in PBEsol, whose conduction band lies too low. A DX centre isn't ruled out.", "These further numbers aren't settled. A state at a charge of 0 isn't counted, since some of the charge is in a band. If it is counted, then by HSE06's own states, at +1 and 0, (+1/0) lies 0.01 eV inside the conduction band. The energy of so spread an electron depends on the cell. At its one k-point, the perfect crystal's lowest empty level lies 0.30 eV above the conduction-band bottom, and the electron gains up to 0.13 eV by exchange with itself."]}, "run_times": {"this_property": ["Our DFT code, HSE06 single point with band energies (12 atoms, 54 k-points, bands at 4 k-points): 85 s on 16 vCPUs (AMD EPYC).", "Our DFT code, HSE06 single point (12 atoms, 54 k-points): 32 s on 16 vCPUs (AMD EPYC).", "Our DFT code, r²SCAN single point with band energies (12 atoms, 5×5×5 k-mesh, bands at 4 k-points): 17 s on 4 vCPUs (AMD EPYC).", "Our DFT code, r²SCAN DFPT Γ-point phonons, permittivity and Born charges with their ground state (12 atoms, 5×5×5 k-mesh, further k-points of its own for the field's response): 78 s on 16 vCPUs (AMD EPYC).", "pydefect, finite-size charge corrections, 8 runs: 2 to 4 s each on 4 vCPUs, summing to 23 s.", "Its runs, timed or not, include those on the perfect crystal, and the semilocal search for the defect's structures."]}}